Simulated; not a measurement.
{"formula": "Sc2FePdC", "space_group": "P4/mmm", "property": "band gap", "method": {"name": "HSE06, without phonons or spin–orbit coupling", "program": "dft", "known_error": "In our tests HSE06 closed several narrow gaps, of up to 0.3 eV, and an optical one of 0.75 eV. A zero can also be false where the real crystal has a lower symmetry."}, "notes": ["The remaining notes are on the crystal's structure and ground state.", "r²SCAN puts the magnetic metals Cr, Fe and Co too low in energy beside many of their compounds, so one that has been made can seem unstable, most of all where that element is among its competing phases.", "r²SCAN can give a metal moments that are too large, or that the real one lacks, and can choose the wrong order."], "structure": {"cell": {"a": 4.561, "c": 3.651}, "sites": [["Sc", "2e", 0, 0.5, 0.5], ["Fe", "1a", 0, 0, 0], ["Pd", "1c", 0.5, 0.5, 0], ["C", "1b", 0, 0, 0.5]], "relaxed_in": "r²SCAN", "starting_structure": "a calculated one from the Alexandria database"}, "values": {"band_gap_eV": 0.0}, "ground_state": {"method": "r²SCAN", "program": "dft", "energy_above_hull_meV_per_atom": 50, "band_gap_eV": 0.0, "magnetic_order": "antiferromagnetic"}, "run_times": {"this_property": ["HSE06 single point with band energies (10 atoms, 108 k-points, bands at 12 k-points, spin-polarised): 48 s on 16 vCPUs (AMD EPYC).", "HSE06 single point (10 atoms, 108 k-points, spin-polarised): 77 s on 16 vCPUs (AMD EPYC).", "Together these used 33 vCPU-minutes."]}}